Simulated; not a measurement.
{"series": "The ions of HfHX, in the gas", "what_changes": "the ligand X", "about": "These values are gathered from the members' own records, and the series may have further members that aren't given here. A pair of members is compared in the methods that have both. The methods disagree on it if two put it in opposite orders, each by more than any stated margin, and it's otherwise too close to tell if one is within that margin. Signs are counted likewise. A percentage is null where the mean size is within the margin. Agreement between methods doesn't show that they're right.", "quantities": [{"quantity": "the vertical ionisation energy, in eV", "methods_and_checks": ["Single points in PySCF, in a triple-zeta basis with diffuse functions (quadruple zeta for CCSD(T)), on ωB97X-D3(BJ) structures, with a shared spin–orbit shift and, unless the value is vertical, zero-point energy. A member may never have been made. The check that follows covers only the members that are marked as within it. On 24 measured vertical ionisation energies of transition metals' compounds (d⁰ and d¹⁰ halides and oxides, metallocenes and two carbonyls), ωB97M-V is off by a mean of 0.22 eV (2.3%), which passes the limit of 5% that was set beforehand, as do its trends."], "members": [{"member": "HfCpH (X = Cp)", "note": "The methods disagree on the spin of HfCpH: the triplet is lower in r²SCAN-D4, by up to 0.05 eV. The relaxed HfCpH is taken as the singlet in every method. In ωB97M-V, HfCpH is a mixture of spins (⟨S²⟩ is 0.52, against 0.00 for a pure singlet), and no energy is corrected for that. Its own record has more doubts.", "ωB97M-V": 6.6, "PBE0-D3(BJ)": 6.57, "r²SCAN-D4": 6.69, "B2GP-PLYP-D3(BJ)": 6.48, "CCSD(T)": 6.56}, {"member": "HfH2 (X = H)", "note": "In ωB97M-V, HfH2 is a mixture of spins (⟨S²⟩ is 0.32, against 0.00 for a pure singlet), and no energy is corrected for that.", "ωB97M-V": 7.31, "PBE0-D3(BJ)": 7.28, "r²SCAN-D4": 7.36, "B2GP-PLYP-D3(BJ)": 7.21, "CCSD(T)": 7.3}, {"member": "HfHF (X = F)", "note": "In ωB97M-V, HfHF is a mixture of spins (⟨S²⟩ is 0.15, against 0.00 for a pure singlet), and no energy is corrected for that.", "ωB97M-V": 7.45, "PBE0-D3(BJ)": 7.39, "r²SCAN-D4": 7.41, "B2GP-PLYP-D3(BJ)": 7.33, "CCSD(T)": 7.47}, {"member": "HfHCl (X = Cl)", "note": "In ωB97M-V, HfHCl is a mixture of spins (⟨S²⟩ is 0.26, against 0.00 for a pure singlet), and no energy is corrected for that.", "ωB97M-V": 7.68, "PBE0-D3(BJ)": 7.6, "r²SCAN-D4": 7.63, "B2GP-PLYP-D3(BJ)": 7.55, "CCSD(T)": 7.66}, {"member": "HfH(NMe2) (X = NMe2, dimethylamido)", "ωB97M-V": 6.57, "PBE0-D3(BJ)": 6.42, "r²SCAN-D4": 6.46, "B2GP-PLYP-D3(BJ)": 6.43, "CCSD(T)": 6.65}], "agreement": {"margin": 0.05, "all methods": {"on_each_member's_sign": {"agree": 5, "disagree": 0}, "on_each_pair's_order": {"agree": 8, "disagree": 1, "too_close_to_tell": 1}}, "PBE0-D3(BJ) against ωB97M-V": {"on_each_member's_sign": {"agree": 5, "disagree": 0}, "on_each_pair's_order": {"agree": 9, "disagree": 0, "too_close_to_tell": 1}, "mean_absolute_difference_as_percent_of_the_mean_size": 1.0, "mean_absolute_difference_in_changes_between_members_as_percent_of_their_mean_size": 9.4}, "r²SCAN-D4 against ωB97M-V": {"on_each_member's_sign": {"agree": 5, "disagree": 0}, "on_each_pair's_order": {"agree": 8, "disagree": 0, "too_close_to_tell": 2}, "mean_difference": -0.012, "mean_absolute_difference_as_percent_of_the_mean_size": 1.0, "mean_absolute_difference_in_changes_between_members_as_percent_of_their_mean_size": 16.3}, "B2GP-PLYP-D3(BJ) against ωB97M-V": {"on_each_member's_sign": {"agree": 5, "disagree": 0}, "on_each_pair's_order": {"agree": 9, "disagree": 0, "too_close_to_tell": 1}, "mean_difference": -0.122, "mean_absolute_difference_as_percent_of_the_mean_size": 1.7, "mean_absolute_difference_in_changes_between_members_as_percent_of_their_mean_size": 2.9}, "CCSD(T) against ωB97M-V": {"on_each_member's_sign": {"agree": 5, "disagree": 0}, "on_each_pair's_order": {"agree": 9, "disagree": 0, "too_close_to_tell": 1}, "mean_difference": 0.006, "mean_absolute_difference_as_percent_of_the_mean_size": 0.5, "mean_absolute_difference_in_changes_between_members_as_percent_of_their_mean_size": 9.1}}}, {"quantity": "the adiabatic ionisation energy, in eV", "methods_and_checks": ["Single points in PySCF, in a triple-zeta basis with diffuse functions (quadruple zeta for CCSD(T)), on ωB97X-D3(BJ) structures, with a shared spin–orbit shift and, unless the value is vertical, zero-point energy. A member may never have been made. Each ion has the lowest form that any start reached. Other isomers weren't searched for, and may lie lower. The check that follows covers only the members that are marked as within it. On 23 measured adiabatic ionisation energies of transition metals' compounds (small oxides, carbonyls, Cp compounds and three monofluorides), ωB97M-V is off by a mean of 0.22 eV (2.9%), which passes the limit of 5% that was set beforehand, as do its trends."], "members": [{"member": "HfCpH (X = Cp)", "note": "The methods disagree on the spin of HfCpH: the triplet is lower in r²SCAN-D4, by up to 0.05 eV. The relaxed HfCpH is taken as the singlet in every method. In ωB97M-V, HfCpH is a mixture of spins (⟨S²⟩ is 0.52, against 0.00 for a pure singlet), and no energy is corrected for that. Its own record has more doubts.", "ωB97M-V": 6.23, "PBE0-D3(BJ)": 6.09, "r²SCAN-D4": 6.13, "B2GP-PLYP-D3(BJ)": 6.14, "CCSD(T)": 6.24}, {"member": "HfH2 (X = H)", "note": "In ωB97M-V, HfH2 is a mixture of spins (⟨S²⟩ is 0.32, against 0.00 for a pure singlet), and no energy is corrected for that.", "ωB97M-V": 7.07, "PBE0-D3(BJ)": 7.02, "r²SCAN-D4": 7.07, "B2GP-PLYP-D3(BJ)": 6.96, "CCSD(T)": 7.08}, {"member": "HfHF (X = F)", "note": "In ωB97M-V, HfHF is a mixture of spins (⟨S²⟩ is 0.15, against 0.00 for a pure singlet), and no energy is corrected for that.", "ωB97M-V": 7.22, "PBE0-D3(BJ)": 7.12, "r²SCAN-D4": 7.11, "B2GP-PLYP-D3(BJ)": 7.09, "CCSD(T)": 7.25}, {"member": "HfHCl (X = Cl)", "note": "In ωB97M-V, HfHCl is a mixture of spins (⟨S²⟩ is 0.26, against 0.00 for a pure singlet), and no energy is corrected for that.", "ωB97M-V": 7.27, "PBE0-D3(BJ)": 7.13, "r²SCAN-D4": 7.12, "B2GP-PLYP-D3(BJ)": 7.13, "CCSD(T)": 7.27}, {"member": "HfH(NMe2) (X = NMe2, dimethylamido)", "ωB97M-V": 6.34, "PBE0-D3(BJ)": 6.17, "r²SCAN-D4": 6.15, "B2GP-PLYP-D3(BJ)": 6.21, "CCSD(T)": 6.46}], "agreement": {"margin": 0.05, "all methods": {"on_each_member's_sign": {"agree": 5, "disagree": 0}, "on_each_pair's_order": {"agree": 6, "disagree": 0, "too_close_to_tell": 4}}, "PBE0-D3(BJ) against ωB97M-V": {"on_each_member's_sign": {"agree": 5, "disagree": 0}, "on_each_pair's_order": {"agree": 9, "disagree": 0, "too_close_to_tell": 1}, "mean_difference": -0.12, "mean_absolute_difference_as_percent_of_the_mean_size": 1.8, "mean_absolute_difference_in_changes_between_members_as_percent_of_their_mean_size": 9.5}, "r²SCAN-D4 against ωB97M-V": {"on_each_member's_sign": {"agree": 5, "disagree": 0}, "on_each_pair's_order": {"agree": 6, "disagree": 0, "too_close_to_tell": 4}, "mean_difference": -0.11, "mean_absolute_difference_as_percent_of_the_mean_size": 1.6, "mean_absolute_difference_in_changes_between_members_as_percent_of_their_mean_size": 14.5}, "B2GP-PLYP-D3(BJ) against ωB97M-V": {"on_each_member's_sign": {"agree": 5, "disagree": 0}, "on_each_pair's_order": {"agree": 9, "disagree": 0, "too_close_to_tell": 1}, "mean_difference": -0.12, "mean_absolute_difference_as_percent_of_the_mean_size": 1.8, "mean_absolute_difference_in_changes_between_members_as_percent_of_their_mean_size": 4.1}, "CCSD(T) against ωB97M-V": {"on_each_member's_sign": {"agree": 5, "disagree": 0}, "on_each_pair's_order": {"agree": 9, "disagree": 0, "too_close_to_tell": 1}, "mean_difference": 0.034, "mean_absolute_difference_as_percent_of_the_mean_size": 0.5, "mean_absolute_difference_in_changes_between_members_as_percent_of_their_mean_size": 8.8}}}, {"quantity": "the adiabatic electron affinity, in eV"}, {"quantity": "the peak of the total cross section for ionisation by electrons, in Å²", "methods_and_checks": ["The binary-encounter-Bethe (BEB) model, on PySCF's Hartree–Fock orbitals with its threshold moved to DFT's ionisation energy, or on G₀W₀'s levels from ωB97X-D3(BJ). Both have core potentials beyond Ne. On 1 measured peak cross section of a transition metal's compound, BEB on Hartree–Fock's levels is off by 0.30 Å² (2.0%), but that is too few to judge."], "members": [{"member": "HfCpH (X = Cp)", "note": "The methods disagree on the spin of HfCpH: the triplet is lower in r²SCAN-D4, by up to 0.05 eV. The relaxed HfCpH is taken as the singlet in every method. In ωB97M-V, HfCpH is a mixture of spins (⟨S²⟩ is 0.52, against 0.00 for a pure singlet), and no energy is corrected for that. Its own record has more doubts.", "BEB on Hartree–Fock's levels": 16.8, "BEB on G₀W₀'s levels": 18.6}, {"member": "HfH2 (X = H)", "note": "In ωB97M-V, HfH2 is a mixture of spins (⟨S²⟩ is 0.32, against 0.00 for a pure singlet), and no energy is corrected for that.", "BEB on Hartree–Fock's levels": 7.0, "BEB on G₀W₀'s levels": 7.5}, {"member": "HfHF (X = F)", "note": "In ωB97M-V, HfHF is a mixture of spins (⟨S²⟩ is 0.15, against 0.00 for a pure singlet), and no energy is corrected for that.", "BEB on Hartree–Fock's levels": 6.5, "BEB on G₀W₀'s levels": 7.19}, {"member": "HfHCl (X = Cl)", "note": "In ωB97M-V, HfHCl is a mixture of spins (⟨S²⟩ is 0.26, against 0.00 for a pure singlet), and no energy is corrected for that.", "BEB on Hartree–Fock's levels": 8.95, "BEB on G₀W₀'s levels": 9.8}, {"member": "HfH(NMe2) (X = NMe2, dimethylamido)", "BEB on Hartree–Fock's levels": 13.8, "BEB on G₀W₀'s levels": 15.4}], "agreement": {"BEB on G₀W₀'s levels against BEB on Hartree–Fock's levels": {"on_each_member's_sign": {"agree": 5, "disagree": 0}, "on_each_pair's_order": {"agree": 10, "disagree": 0}, "mean_difference": 1.09, "mean_absolute_difference_as_percent_of_the_mean_size": 10.3, "mean_absolute_difference_in_changes_between_members_as_percent_of_their_mean_size": 12.8}}}, {"quantity": "the mean static electronic polarisability, in Å³", "methods_and_checks": ["ωB97M-V without its VV10 term, in PySCF, with all electrons in x2c-TZVPPall and diffuse functions. The polarisability is the electronic part alone, from the dipole in small static fields. The check that follows covers only the members that are marked as within it. On 16 measured polarisabilities (of hydrides, halides, three metallocenes and OsO4), ωB97M-V is off by a mean of 0.31 Å³ (3.6%), which passes the limit of 6% that was set beforehand, as do its trends."], "members": [{"member": "HfCpH (X = Cp)", "note": "The methods disagree on the spin of HfCpH: the triplet is lower in r²SCAN-D4, by up to 0.05 eV. The relaxed HfCpH is taken as the singlet in every method. In ωB97M-V, HfCpH is a mixture of spins (⟨S²⟩ is 0.52, against 0.00 for a pure singlet), and no energy is corrected for that. Its own record has more doubts.", "ωB97M-V": 16.9}, {"member": "HfH2 (X = H)", "note": "In ωB97M-V, HfH2 is a mixture of spins (⟨S²⟩ is 0.32, against 0.00 for a pure singlet), and no energy is corrected for that.", "ωB97M-V": 10.9}, {"member": "HfHF (X = F)", "note": "In ωB97M-V, HfHF is a mixture of spins (⟨S²⟩ is 0.15, against 0.00 for a pure singlet), and no energy is corrected for that.", "ωB97M-V": 10.6}, {"member": "HfHCl (X = Cl)", "note": "In ωB97M-V, HfHCl is a mixture of spins (⟨S²⟩ is 0.26, against 0.00 for a pure singlet), and no energy is corrected for that.", "ωB97M-V": 11.9}, {"member": "HfH(NMe2) (X = NMe2, dimethylamido)", "ωB97M-V": 16.7}]}]}